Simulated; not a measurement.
{"formula": "ZrAgSn2", "space_group": "P4/nmm", "property": "electron–phonon coupling and superconductivity", "method": {"name": "Harmonic phonons and their coupling to the electrons by linear response in PBEsol, with spin–orbit coupling, and then the isotropic Eliashberg equations, with an assumed μ* of 0.13, the conventional value (arXiv:cond-mat/9604124), which we take at the phonons' root mean square energy", "program": "dft", "known_error": "In our tests on 11 heavy superconductors it gave 0.4 to 3.4 times the measured transition temperatures, and typically 0.8 times."}, "notes": ["The mesh of phonons stands for a supercell 12 Å wide. The electrons' smearing of 0.4 eV, with which the phonons were calculated, can hide a weak charge-density wave. For the sums over the Fermi surface, the phonons and their coupling were interpolated onto a much denser mesh.", "A transition temperature of zero means that none was found down to 0.1 K.", "Our own script gets the gap at 0 K, which is Δ and not 2Δ, from the isotropic transition by Mitrović's fit, the coherence length from that gap, and the penetration depth from λ and the plasma energy, as means over directions for a crystal without defects.", "It's in PBEsol since we don't run r²SCAN's linear response with spin–orbit coupling."], "caution": "Some of these results are doubtful; see the notes after them.", "structure": {"origin_choice": 2, "cell": {"a": 4.176, "c": 9.896}, "sites": [["Zr", "2c", 0.25, 0.25, 0.2659], ["Ag", "2a", 0.75, 0.25, 0], ["Sn", "2b", 0.75, 0.25, 0.5], ["Sn", "2c", 0.25, 0.25, 0.8031]], "relaxed_in": "r²SCAN", "starting_structure": "a calculated one from the Open Quantum Materials Database"}, "values": {"electron_phonon_coupling_lambda": 0.39, "lambda_by_the_element_that_moves": {"Zr": 0.11, "Ag": 0.08, "Sn": 0.2}, "three_lowest_branches_share_of_lambda_percent": 16, "most_strongly_coupled_share_of_the_zone_that_gives_half_of_lambda_percent": 46, "superconducting_temperature_K": 0.2, "superconducting_temperature_at_other_mu_star_K": {"0.10": 0.52, "0.16": 0}, "superconducting_temperature_anisotropic_K": 0.25, "superconducting_temperature_by_mcmillans_formula_K": 0.23, "superconducting_temperature_by_allen_and_dynes_formula_K": 0.24, "superconducting_gap_meV": 0.031, "london_penetration_depth_nm": 60, "coherence_length_nm": 2400, "sommerfeld_coefficient_with_phonon_enhancement_mJ_per_K2_per_mol_of_formula_units": 6.5, "states_of_both_spins_at_fermi_level_per_eV_per_atom": 0.5, "plasma_energy_eV": 3.9, "root_mean_square_fermi_speed_1e6_m_per_s": 0.49, "coupling_weighted_logarithmic_mean_phonon_energy_meV": 14, "coupling_weighted_root_mean_square_phonon_energy_meV": 16, "lambda_times_mean_square_phonon_energy_meV2": 100, "phonon_energy_below_which_half_of_lambda_lies_meV": 16, "highest_phonon_energy_meV": 24}, "ground_state": {"method": "r²SCAN", "program": "dft", "energy_above_hull_meV_per_atom": 18, "magnetic_order": "none"}, "notes_on_the_results": {"notes": ["The values aren't for the structure given, but for the one to which it relaxes again in PBEsol without spin–orbit coupling, where its volume is 3.1% smaller.", "The density of states is averaged over much less than 0.1 eV, and a mean over that range differs from it.", "The anisotropic transition temperature is from equations that let the gap vary over the Fermi surface, and follow the density of states away from the Fermi level. At a quarter of that temperature, the middle 90% of the states at the Fermi level have gaps of 0.023 to 0.044 meV, a spread of 56% of their mean. With a transition under 1 K, that spread is unsure, and isn't among the values.", "With an eighth of the points on the mesh for the Fermi surface, λ comes out within 1%, and the transition within 0.1 K. The full mesh's density of states is within 3% of the converged one. The phonons' own mesh wasn't refined. At q = (0, 0, 0.5), q = (0.5, 0, 0.5) and q = (0.5, 0.5, 0.5) in the reciprocal axes of the cell that is given, where a distortion would double the primitive cell, the phonons are merely interpolated, so an instability there could be missed."]}, "run_times": {"this_property": ["PBEsol single point, 2 runs (8 atoms): 5 s (64 k-points) and 19 s (576 k-points) on 4 vCPUs (Intel Xeon).", "PBEsol relaxation (8 atoms, 256 k-points, 6 steps): 21 s on 4 vCPUs (Intel Xeon).", "PBEsol+SOC DFPT electron–phonon coupling with its ground state, Boltzmann resistivity and Eliashberg equations (8 atoms, 216 k-points, 8-point q-mesh, 4,096-point fine k- and q-mesh): 69 min on 60 vCPUs (Intel Xeon).", "Together these used 69 vCPU-hours."]}}